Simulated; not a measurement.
{"formula": "C4H14F5N2Sc", "space_group": "Ibam", "property": "spin–orbit splittings at the band edges", "method": {"name": "r²SCAN with spin–orbit coupling", "program": "dft", "known_error": "In our tests on 11 semiconductors with no atom heavier than tellurium, r²SCAN's split-off energies were typically 5% under the measured ones (in Carrier and Wei, arXiv:cond-mat/0403409), while its gaps are usually too narrow, and its spin splittings have had only one test against measurement (Sakano et al., arXiv:1205.3005)."}, "notes": ["The bands, and so the gap, were made self-consistent with spin–orbit coupling, with no atom moved.", "The crystal has an inversion, which with time reversal keeps every level twofold, so no band's spins are split.", "Coordinates of k are in the reciprocal axes of the conventional cell.", "The remaining notes are on the crystal's structure and ground state.", "The gap in r²SCAN+rVV10 is typically 20 to 30% too narrow, by our tests."], "values": {"r²SCAN_gap_without_the_coupling_eV": 7.26, "r²SCAN_gap_with_the_coupling_eV": 7.25, "valence_top_at": "near k = (0, 0, 0.5)", "conduction_bottom_at": "Γ", "valence_spin_splitting_meV": 0, "valence_spin_splitting_coefficient_α_eV_Å": 0, "conduction_spin_splitting_meV": 0, "conduction_spin_splitting_coefficient_α_eV_Å": 0}, "structure": {"cell": {"a": 9.098, "b": 11.274, "c": 8.245}, "sites": [["N", "8j", 0.2127, 0.2837, 0], ["H", "8j", 0.2041, 0.1936, 0], ["H", "16k", 0.0066, 0.3046, 0.1075], ["H", "16k", 0.1386, 0.5, 0.1065], ["H", "16k", 0.2309, 0.1887, 0.3967], ["Sc", "4a", 0, 0, 0.25], ["C", "8j", 0.064, 0.3373, 0], ["C", "8j", 0.0757, 0.4714, 0], ["F", "4c", 0, 0, 0], ["F", "16k", 0.1551, 0.1258, 0.2412]], "relaxed_in": "r²SCAN+rVV10", "starting_structure": "a measured one from the Crystallography Open Database"}, "ground_state": {"method": "r²SCAN+rVV10", "program": "dft", "energy_above_hull_meV_per_atom": 44, "magnetic_order": "none"}, "notes_on_the_results": {"notes": ["Without the coupling, neither edge is a threefold level that lies clear of the other bands, so no split-off energy is given."]}, "run_times": {"this_property": ["r²SCAN single point (52 atoms, 3×3×3 k-mesh): 13 s on 4 vCPUs (AMD EPYC).", "r²SCAN single point (52 atoms, 96 k-points): 10 s on 16 vCPUs (AMD EPYC).", "r²SCAN single point with band energies, 2 runs (52 atoms, 3×3×3 k-mesh): 10 s (bands at 28 k-points) and 12 s (bands at 56 k-points) on 16 vCPUs (AMD EPYC).", "r²SCAN+SOC single point with band energies (52 atoms, 3×3×3 k-mesh, with a search for the band edges over many further k-points): 24 s on 16 vCPUs (AMD EPYC).", "Together these used 16 vCPU-minutes."]}}